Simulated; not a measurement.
{"formula": "InGeNbO6", "space_group": "P4_2nm", "property": "second-order optical susceptibility", "method": {"name": "r²SCAN perturbation theory to third order, for the electrons at low frequency with the ions held", "program": "The DFT code, with our own scripts for the figures over directions", "known_error": "In our tests on 17 crystals with gaps over 1.5 eV in r²SCAN, a main entry was typically 15% from the one measured with infrared light and at worst 3 times it, in NaNO₂, and small entries were far rougher."}, "notes": ["The response has local fields but no excitons, and keeps r²SCAN's own gap, which is about 2.6 eV on its k-mesh, though a mesh can miss the band edges.", "d is half of χ⁽²⁾, in Voigt's notation with x, y and z along a, b and c. Symmetry, and Kleinman's at low frequency, gives the entries that aren't listed, and all change sign in the inverted crystal.", "A powder's d is Kurtz and Perry's root mean square over orientations, which ignores phase matching. The largest d is a size, without its sign.", "Miller's ratio is the powder's d over the cube of the mean linear susceptibility.", "The remaining notes are on the crystal's structure and ground state.", "The gap in r²SCAN is typically 20 to 30% too narrow, by our tests."], "structure": {"cell": {"a": 4.687, "c": 9.209}, "sites": [["In", "2a", 0, 0, 0], ["Ge", "2a", 0, 0, 0.3312], ["Nb", "2a", 0, 0, 0.6699], ["O", "4c", 0.1794, 0.1794, 0.4915], ["O", "4c", 0.1988, 0.1988, 0.1831], ["O", "4c", 0.2131, 0.2131, 0.8165]], "relaxed_in": "r²SCAN", "starting_structure": "a calculated one from the Alexandria database"}, "values": {"powder_d_pm_per_V": 3.4, "largest_d_with_pump_and_harmonic_polarised_alike_pm_per_V": 8.31, "light_polarised_for_that_d": "along c", "d_pm_per_V": {"d33": -8.31, "d31": 0.68}, "refractive_indices_for_light_polarised": {"across c": 2.172, "along c": 2.261}, "miller_ratio_pm_per_V": 0.06}, "ground_state": {"method": "r²SCAN", "program": "dft", "energy_above_hull_meV_per_atom": 67, "magnetic_order": "none"}, "run_times": {"this_property": ["r²SCAN DFPT Raman tensors and χ⁽²⁾ with their ground state (18 atoms, 75 k-points, further k-points of its own for the field's response): 2.3 min on 16 vCPUs (Intel Xeon)."]}}